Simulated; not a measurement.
{"formula": "SrRhAlSi2", "space_group": "I-4m2", "property": "plasma frequency and Fermi velocity", "method": {"name": "r²SCAN", "program": "The DFT code and BoltzTraP2 26.3.1", "known_error": "In our tests on 28 metals, its plasma frequencies missed the measured ones by 13% in the median and were mostly too high, most of all in the magnets Fe and FeSn, at 1.7 and 2.6 times the measured."}, "notes": ["BoltzTraP2 interpolated the bands from 210 irreducible k-points. The sums over the Fermi surface are at 300 K, without spin–orbit coupling. The plasma frequency is Drude's, unscreened. All electrons are taken to have one mean free path λ, which isn't calculated. Correlations that make electrons heavier are left out."], "values": {"plasma_frequency_eV": 3.89, "rms_fermi_velocity_1e5_m_per_s": 6.3, "resistivity_times_mean_free_path_1e-16_ohm_m2": 21.3, "lowest_plasma_frequency_eV": 2.84, "highest_plasma_frequency_eV": 4.31, "resistivity_times_mean_free_path_along_best_axis_1e-16_ohm_m2": 17.5, "resistivity_times_mean_free_path_along_worst_axis_1e-16_ohm_m2": 37.9}, "structure": {"cell": {"a": 4.104, "c": 10.751}, "sites": [["Sr", "2a", 0, 0, 0], ["Rh", "2c", 0, 0.5, 0.25], ["Al", "2d", 0, 0.5, 0.75], ["Si", "4e", 0, 0, 0.3821]], "relaxed_in": "r²SCAN", "starting_structure": "a calculated one from the Alexandria database"}, "ground_state": {"method": "r²SCAN", "program": "dft", "energy_above_hull_meV_per_atom": 63, "magnetic_order": "none"}, "notes_on_the_results": {"notes": ["The plasma frequency is 4.31 eV in the ab plane and 2.84 along c, with a root mean square of 3.89. On their own k-mesh, these sums have 0.26 states per eV and atom at the Fermi level.", "The resistivity times λ is 17.5 × 10⁻¹⁶ Ω m² in the ab plane and 37.9 along c, with a harmonic mean of 21.3."]}, "run_times": {"this_property": ["r²SCAN single point with band energies, 3 runs (5 atoms, 512 k-points): from 12 s (bands at 89 k-points) to 22 s (bands at 320 k-points) on 4 vCPUs (AMD EPYC), summing to 52 s.", "BoltzTraP2, band interpolation and Boltzmann transport, 2 runs (5 atoms, 3 bands): 5 s (210 irreducible k-points) and 6 s (89 irreducible k-points) on 4 vCPUs (AMD EPYC).", "Together these used 4.2 vCPU-minutes."]}}